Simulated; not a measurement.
{"formula": "Hf2ON2", "space_group": "Cc", "property": "spin–orbit splittings at the band edges", "method": {"name": "r²SCAN with spin–orbit coupling", "program": "dft", "known_error": "In our tests on 11 semiconductors with no atom heavier than tellurium, r²SCAN's split-off energies were typically 5% under the measured ones (in Carrier and Wei, arXiv:cond-mat/0403409), while its gaps are usually too narrow, and its spin splittings have had only one test against measurement (Sakano et al., arXiv:1205.3005)."}, "notes": ["The bands, and so the gap, were made self-consistent with spin–orbit coupling, with no atom moved.", "Coordinates of k are in the reciprocal axes of the conventional cell.", "The remaining notes are on the crystal's structure and ground state.", "The gap in r²SCAN is typically 20 to 30% too narrow, by our tests."], "values": {"r²SCAN_gap_without_the_coupling_eV": 2.81, "r²SCAN_gap_with_the_coupling_eV": 2.77, "valence_top_at": "near k = (0.77, 0.29, −0.23)", "conduction_bottom_at": "near k = (0.77, 0.33, −0.23)", "valence_spin_splitting_meV": 28, "conduction_spin_splitting_meV": 51}, "structure": {"cell": {"a": 9.349, "b": 5.507, "c": 5.834, "beta": 123.27}, "sites": [["Hf", "4a", 0, 0.2315, 0], ["Hf", "4a", 0.2079, 0.261, 0.6431], ["O", "4a", 0.4442, 0.0953, 0.8359], ["N", "4a", 0.0924, 0.0471, 0.808], ["N", "4a", 0.2435, 0.4001, 0.3252]], "relaxed_in": "r²SCAN", "starting_structure": "a calculated one from the Materials Project"}, "ground_state": {"method": "r²SCAN", "program": "dft", "energy_above_hull_meV_per_atom": 73, "magnetic_order": "none"}, "notes_on_the_results": {"notes": ["Without the coupling, neither edge is a threefold level that lies clear of the other bands, so no split-off energy is given.", "Spins at the valence edge: the band's two branches lie 28 meV apart. The edge is a valley away from the k-points at which time reversal makes them meet, so it has no linear coefficient. Of such points the band comes nearest to the edge at the zone-boundary point k = (0.5, 0.5, 0), 73 meV lower, near which its branches part by 2αk, with α of 0.12 eV Å roughly along [1 3 −1], 0.07 roughly along [3 −2 2], and under 0.05 at right angles to both.", "Spins at the conduction edge: the band's two branches lie 51 meV apart. The edge is a valley away from the k-points at which time reversal makes them meet, so it has no linear coefficient. Of such points the band comes nearest to the edge at the zone-boundary point k = (0.5, 0.5, 0), 115 meV higher, near which its branches part by 2αk, with α of 0.29 eV Å roughly along [0 0 1], 0.07 roughly along [2 −3 1], and next to nothing at right angles to both.", "The remaining notes are on the crystal's structure and ground state.", "The crystal lies 73 meV per atom above another structure of this formula, one from the Materials Project in space group P1."]}, "run_times": {"this_property": ["r²SCAN+SOC single point with band energies (10 atoms, 72 k-points, with a search for the band edges over many further k-points): 34 s on 16 vCPUs (AMD EPYC)."]}}